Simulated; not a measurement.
{"formula": "Sr2Pd2In", "space_group": "C2/c", "property": "electron–phonon coupling and superconductivity", "method": {"name": "Harmonic phonons and their coupling to the electrons by linear response in r²SCAN, without spin–orbit coupling, and then the isotropic Eliashberg equations, with an assumed μ* of 0.13, the conventional value (arXiv:cond-mat/9604124), which we take at the phonons' root mean square energy", "program": "dft", "known_error": "In our tests on 39 superconductors it gave 0.3 to 5.5 times the measured transition temperature, and typically 1.3 times, on 20 its λ was typically 1.5 times the value inferred from experiment, and a few metals that hardly superconduct, or don't, got transitions of up to 12 K."}, "notes": ["The mesh of phonons stands for a supercell 12 Å wide. The electrons' smearing of 0.4 eV, with which the phonons were calculated, can hide a weak charge-density wave. For the sums over the Fermi surface, the phonons and their coupling were interpolated onto a much denser mesh.", "A transition temperature of zero means that none was found down to 0.1 K."], "caution": "Some of these results are doubtful; see the notes after them.", "structure": {"cell": {"a": 10.469, "b": 6.052, "c": 8.35, "beta": 103.7}, "sites": [["Sr", "8f", 0.1484, 0.1409, 0.1474], ["Pd", "8f", 0.1338, 0.3634, 0.503], ["In", "4e", 0, 0.6332, 0.25]], "relaxed_in": "r²SCAN", "starting_structure": "a measured one from the Crystallography Open Database"}, "values": {"electron_phonon_coupling_lambda": 0.17, "lambda_by_the_element_that_moves": {"Sr": 0.06, "Pd": 0.07, "In": 0.04}, "three_lowest_branches_share_of_lambda_percent": 21, "most_strongly_coupled_share_of_the_zone_that_gives_half_of_lambda_percent": 38, "superconducting_temperature_K": 0.0, "superconducting_temperature_at_other_mu_star_K": {"0.10": 0, "0.16": 0}, "superconducting_temperature_anisotropic_K": 0.0, "sommerfeld_coefficient_with_phonon_enhancement_mJ_per_K2_per_mol_of_formula_units": 4.2, "states_of_both_spins_at_fermi_level_per_eV_per_atom": 0.31, "plasma_energy_eV": 2.6, "root_mean_square_fermi_speed_1e6_m_per_s": 0.46, "coupling_weighted_logarithmic_mean_phonon_energy_meV": 10, "coupling_weighted_root_mean_square_phonon_energy_meV": 12, "lambda_times_mean_square_phonon_energy_meV2": 23, "phonon_energy_below_which_half_of_lambda_lies_meV": 11, "highest_phonon_energy_meV": 20}, "ground_state": {"method": "r²SCAN", "program": "dft", "energy_above_hull_meV_per_atom": 0, "magnetic_order": "none"}, "notes_on_the_results": {"notes": ["With an eighth of the points on the mesh for the Fermi surface, λ comes out within 1%. The full mesh's density of states is within 3% of the converged one. The phonons' own mesh wasn't refined. The phonons were calculated directly at none of the wavevectors that would double the primitive cell, so an instability there could be missed.", "The remaining notes are on the crystal's structure and ground state.", "Learned potentials relaxed some other structures of this formula and put them higher, and DFT didn't calculate them, so one may still be lower."]}, "run_times": {"this_property": ["r²SCAN single point (10 atoms, 48 k-points): 11 s on 4 vCPUs (AMD EPYC).", "r²SCAN single point (10 atoms, 320 k-points): 9 s on 16 vCPUs (AMD EPYC).", "r²SCAN relaxation (10 atoms, 144 k-points, 2 steps): 16 s on 16 vCPUs (Intel Xeon).", "r²SCAN DFPT electron–phonon coupling with its ground state, Boltzmann resistivity and Eliashberg equations (10 atoms, 243 k-points, 9-point q-mesh, 4,608-point fine k- and q-mesh): 35 min on 60 vCPUs (Intel Xeon).", "Together these used 36 vCPU-hours."]}}